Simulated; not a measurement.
{"formula": "Cu2SbSe3", "space_group": "C2/m", "property": "Mössbauer parameters", "of": {"nucleus": "121Sb"}, "method": {"name": "r²SCAN+rVV10", "program": "dft", "known_error": "In our tests its isomer shifts missed 16 measured ones by 0.5 mm/s on average, and its quadrupole couplings missed 83 measured ones of various elements, three of them Sb's, by 10% in the median."}, "notes": ["The parameters are for atoms at rest. Velocities are for the γ ray of 37.13 keV. The coupling is eQVzz, for the ground level's tabulated quadrupole moment Q of −543 mb (Stone, IAEA, INDC(NDS)-0833, 2021).", "The isomer shift is against InSb, from the density at the nucleus by a straight line that is fitted to the measured shifts of 16 sites. In our tests that line put InSb itself at +0.47 mm/s, and not at zero. How well it ranks similar crystals hasn't been tested.", "Spin–orbit coupling is left out, which can move the gradients at and beside Sb. In our tests it moved some heavy elements' by next to nothing, and Bi's in Bi₂Se₃ by over half."], "values": {"sites": {"Sb": {"isomer_shift_mm_per_s": -6.11, "quadrupole_coupling_mm_per_s": 1.96, "Vzz_1e21_V_per_m2": -4.47, "asymmetry": 0.42, "Vzz_axis": "at 24° to its shortest bond (to Se)"}}}, "structure": {"cell": {"a": 21.243, "b": 3.931, "c": 6.81, "beta": 104.59}, "sites": [["Cu", "4i", 0.0445, 0, 0.1566], ["Cu", "4i", 0.2828, 0, 0.598], ["Sb", "4i", 0.3569, 0, 1.0144], ["Se", "4i", 0.0611, 0, 0.7845], ["Se", "4i", 0.246, 0, 0.232], ["Se", "4i", 0.4033, 0, 0.6811]], "relaxed_in": "r²SCAN+rVV10", "starting_structure": "a calculated one from the Alexandria database"}, "ground_state": {"method": "r²SCAN+rVV10", "program": "dft", "energy_above_hull_meV_per_atom": 91, "magnetic_order": "none"}, "notes_on_the_results": {"notes": ["By Löwdin's projections, Sb's valence shell holds 1.87 s and 2.52 p electrons, of which the p orbital along the axis of Vzz holds 0.86 electrons, and the two across it 0.83 each on average. These counts move charge from anions to cations, so they compare only between sites with like neighbours, and to about 0.03 electron. In our tests an imbalance of under 0.2 electron followed the gradient poorly. In a few test crystals an s electron was worth about −19 mm/s of shift, and a p electron +1."]}, "run_times": {"this_property": ["r²SCAN+rVV10 single point with electric field gradients, 2 runs (12 atoms): 18 s (405 k-points) and 38 s (768 k-points) on 16 vCPUs (AMD EPYC).", "r²SCAN+rVV10 single point (12 atoms, 405 k-points): 21 s on 16 vCPUs (AMD EPYC).", "Together these used 21 vCPU-minutes."]}}